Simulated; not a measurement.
{"formula": "BaPa4O10", "space_group": "I4/mmm", "property": "band gap", "method": {"name": "HSE06, without phonons or spin–orbit coupling", "program": "dft", "known_error": "In our tests HSE06 left no gap in two magnets that are measured to have one of about 1 eV or more."}, "notes": ["The calculation keeps the crystal's symmetry, so it could miss a gap that needs orbitals or charges to order, or atoms to pair.", "The remaining notes are on the crystal's structure and ground state.", "Few compounds of Pa have been made, so a missing competing phase is likelier than usual.", "A partly filled 5f shell has several states in r²SCAN, and a calculation can end in one that is up to 0.1 eV per atom above the lowest, with another gap and another ranking of the magnetic orders.", "r²SCAN can give a metal moments that are too large, or that the real one lacks, and can choose the wrong order."], "caution": "Some of these results are doubtful; see the notes after them.", "values": {"band_gap_eV": 0.0, "sizes_of_the_largest_moments_within_atomic_spheres_μB": {"Pa": 0.65}}, "structure": {"cell": {"a": 3.85, "c": 28.711}, "sites": [["Ba", "2a", 0, 0, 0], ["Pa", "4e", 0, 0, 0.2016], ["Pa", "4e", 0, 0, 0.3969], ["O", "4d", 0, 0.5, 0.25], ["O", "8g", 0, 0.5, 0.0654], ["O", "8g", 0, 0.5, 0.1566]], "relaxed_in": "r²SCAN", "starting_structure": "a calculated one from the Alexandria database"}, "ground_state": {"method": "r²SCAN", "program": "dft", "energy_above_hull_meV_per_atom": 12, "band_gap_eV": 0.0, "band_gap_with_spin_orbit_eV": 0.0, "magnetic_order": "ferromagnetic", "kind_of_order_is_decided_in_this_method": false}, "notes_on_the_results": {"notes": ["Neither spin has a gap at the Fermi level in HSE06.", "HSE06's state is the lower of two that were found with the d or f orbitals filled differently, by 3 meV per atom.", "The remaining notes are on the crystal's structure and ground state.", "The ground state's moments on protactinium are the spins alone, without the orbital moments that spin–orbit coupling brings. The real moments on protactinium, and their order, may be quite different, or they may vanish.", "The magnetic order is undecided, since the lowest states are too close to rank with confidence.", "The ground state's Fermi level lies about 0.5 eV above a gap of about 2.3 eV, with 2 electrons between them for every 15 atoms. r²SCAN puts the filled 5f levels of protactinium too high and the empty ones too low, which can close a gap, and then makes its magnetic order unreliable. Such salts are usually insulators, so the real crystal may well have a gap.", "Spin–orbit coupling takes the ground state's density of states at the Fermi level from 0.30 to 0.53 per eV per atom. So large a change may come from a sharp peak, and is then unreliable.", "Spin–orbit coupling takes the ground state's largest spin moment from 0.52 to 0.35 μB."]}, "run_times": {"this_property": ["HSE06 single point with band energies, 2 runs (15 atoms, 81 k-points, bands at 6 k-points, spin-polarised): 4.1 to 17 min each on 16 vCPUs.", "PBEsol+U single point, 7 runs (15 atoms, 25 k-points, spin-polarised): 22 to 45 s each on 4 vCPUs (Intel Xeon), summing to 3.6 min.", "PBEsol+U search for the lowest filling of the orbitals (15 atoms, 25 k-points, spin-polarised, light settings): 44 s on 4 vCPUs (Intel Xeon).", "Together these used 5.8 vCPU-hours."]}}